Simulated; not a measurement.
{"formula": "HgPo", "space_group": "Fm-3m", "property": "Bader charges", "method": {"name": "r²SCAN+rVV10, with Bader's analysis of the density", "program": "our DFT code", "known_error": "In our tests on over 100 crystals, our DFT code's and VASP's mean charges of an element differed by 0.01 e in the median, and by about 0.3 e at most, in perchlorates, where our DFT code's match a calculation with all the electrons."}, "notes": ["A Bader charge is not an oxidation state: in a salt it's usually smaller, and in an alloy it also counts how the atoms share the space.", "Our own script averages the atoms' charges, and gives any maximum of the density on a bond between two like atoms of a non-metal or metalloid to those atoms.", "Electrons between the atoms, as in an electride, count as an atom's unless the density has a maximum there.", "The values leave out spin–orbit coupling.", "The remaining notes are on the crystal's structure and ground state.", "A real form can lie above another if it is made at high pressure or temperature. DFT can also misrank two forms, as r²SCAN puts rutile above anatase, and hcp Co above bcc.", "Nearly all the compounds of Po from which the hull is built are copies of like elements' compounds, so a missing competing phase is likelier than usual."], "values": {"mean_charges_e": {"Hg": -0.01, "Po": 0.01}, "mean_basin_volumes_Å3": {"Hg": 26.3, "Po": 33.4}}, "structure": {"cell": {"a": 6.201}, "sites": [["Hg", "4a", 0, 0, 0], ["Po", "4b", 0.5, 0.5, 0.5]], "relaxed_in": "r²SCAN+rVV10", "starting_structure": "a measured one from the Crystallography Open Database"}, "ground_state": {"method": "r²SCAN+rVV10", "program": "our DFT code", "energy_above_hull_meV_per_atom": 56, "magnetic_order": "none"}, "notes_on_the_results": {"notes": ["The remaining notes are on the crystal's structure and ground state.", "The crystal lies 56 meV per atom above another structure of this formula, one built by analogy with a form of HgTe, in space group P3_121."]}, "run_times": {"this_property": ["Our DFT code, r²SCAN+rVV10 single point with Bader charges (2 atoms, 15×15×15 k-mesh): 7 s on 4 vCPUs (AMD EPYC)."]}}